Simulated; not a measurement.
{"series": "Ions by the loss of Me from GeMeₙ, in the gas", "what_changes": "the number of Me ligands, n", "about": "These values are gathered from the members' own records, and the series may have further members that aren't given here. A pair of members is compared in the methods that have both. The methods disagree on it if two put it in opposite orders, each by more than any stated margin, and it's otherwise too close to tell if one is within that margin. Signs are counted likewise. A percentage is null where the mean size is within the margin. Agreement between methods doesn't show that they're right.", "quantities": [{"quantity": "the threshold at 0 K of dissociative attachment, with the electron on what is lost, in eV", "methods_and_checks": ["A threshold is the least energy that an electron has to bring for the parts at rest, with no barrier or resonance calculated, and a negative one means that the step gives out energy. Single points in PySCF, in a triple-zeta basis with diffuse functions (quadruple zeta for CCSD(T)), on ωB97X-D3(BJ) structures, with a shared spin–orbit shift and, unless the value is vertical, zero-point energy. A member may never have been made. Each ion has the lowest form that any start reached. Other isomers weren't searched for, and may lie lower. Thresholds of attachment aren't checked against measurements."], "members": [{"member": "e⁻ + GeMe → Ge + CH3⁻", "note": "One determinant may give only part of the spin–orbit lowering of the free Ge, so thresholds that produce it may be too high.", "ωB97M-V": 2.56, "PBE0-D3(BJ)": 2.67, "r²SCAN-D4": 2.63, "B2GP-PLYP-D3(BJ)": 2.61, "CCSD(T)": 2.51}, {"member": "e⁻ + GeMe2 → GeMe + CH3⁻", "note": "GeMe2 keeps 1 imaginary mode, of up to 65i cm⁻¹, which pushing the atoms that way didn't remove.", "ωB97M-V": 2.68, "PBE0-D3(BJ)": 2.74, "r²SCAN-D4": 2.66, "B2GP-PLYP-D3(BJ)": 2.73, "CCSD(T)": 2.68}, {"member": "e⁻ + GeMe3 → GeMe2 + CH3⁻", "note": "GeMe2 keeps 1 imaginary mode, of up to 65i cm⁻¹, which pushing the atoms that way didn't remove.", "ωB97M-V": 1.95, "PBE0-D3(BJ)": 2.2, "r²SCAN-D4": 2.19, "B2GP-PLYP-D3(BJ)": 2.1, "CCSD(T)": 2.0}, {"member": "e⁻ + GeMe4 → GeMe3 + CH3⁻", "ωB97M-V": 3.39, "PBE0-D3(BJ)": 3.42, "r²SCAN-D4": 3.3, "B2GP-PLYP-D3(BJ)": 3.45, "CCSD(T)": 3.43}], "agreement": {"margin": 0.05, "all methods": {"on_each_member's_sign": {"agree": 4, "disagree": 0}, "on_each_pair's_order": {"agree": 5, "disagree": 0, "too_close_to_tell": 1}}, "PBE0-D3(BJ) against ωB97M-V": {"on_each_member's_sign": {"agree": 4, "disagree": 0}, "on_each_pair's_order": {"agree": 6, "disagree": 0}, "mean_difference": 0.112, "mean_absolute_difference_as_percent_of_the_mean_size": 4.3, "mean_absolute_difference_in_changes_between_members_as_percent_of_their_mean_size": 16.0}, "r²SCAN-D4 against ωB97M-V": {"on_each_member's_sign": {"agree": 4, "disagree": 0}, "on_each_pair's_order": {"agree": 5, "disagree": 0, "too_close_to_tell": 1}, "mean_difference": 0.05, "mean_absolute_difference_as_percent_of_the_mean_size": 4.0, "mean_absolute_difference_in_changes_between_members_as_percent_of_their_mean_size": 24.3}, "B2GP-PLYP-D3(BJ) against ωB97M-V": {"on_each_member's_sign": {"agree": 4, "disagree": 0}, "on_each_pair's_order": {"agree": 6, "disagree": 0}, "mean_difference": 0.0775, "mean_absolute_difference_as_percent_of_the_mean_size": 2.9, "mean_absolute_difference_in_changes_between_members_as_percent_of_their_mean_size": 7.0}, "CCSD(T) against ωB97M-V": {"on_each_member's_sign": {"agree": 4, "disagree": 0}, "on_each_pair's_order": {"agree": 6, "disagree": 0}, "mean_difference": 0.01, "mean_absolute_difference_as_percent_of_the_mean_size": 1.3, "mean_absolute_difference_in_changes_between_members_as_percent_of_their_mean_size": 7.7}}}, {"quantity": "the threshold at 0 K of dissociative ionisation, in eV", "methods_and_checks": ["A threshold is the least energy that an electron has to bring for the parts at rest, with no barrier or resonance calculated, and a negative one means that the step gives out energy. Single points in PySCF, in a triple-zeta basis with diffuse functions (quadruple zeta for CCSD(T)), on ωB97X-D3(BJ) structures, with a shared spin–orbit shift and, unless the value is vertical, zero-point energy. A member may never have been made. Each ion has the lowest form that any start reached. Other isomers weren't searched for, and may lie lower. The check that follows covers only the members that are marked as within it. On 16 measured thresholds of dissociative ionisation (of halomethanes, three hydrides and three carbonyls), ωB97M-V is off by a mean of 0.25 eV (2.1%), which passes the limit of 3% that was set beforehand, as do its trends."], "members": [{"member": "e⁻ + GeMe → Ge⁺ + CH3 + 2 e⁻", "ωB97M-V": 10.27, "PBE0-D3(BJ)": 10.42, "r²SCAN-D4": 10.45, "B2GP-PLYP-D3(BJ)": 10.28, "CCSD(T)": 10.35}, {"member": "e⁻ + GeMe2 → GeMe⁺ + CH3 + 2 e⁻", "note": "GeMe2 keeps 1 imaginary mode, of up to 65i cm⁻¹, which pushing the atoms that way didn't remove.", "ωB97M-V": 9.63, "PBE0-D3(BJ)": 9.68, "r²SCAN-D4": 9.65, "B2GP-PLYP-D3(BJ)": 9.64, "CCSD(T)": 9.74}, {"member": "e⁻ + GeMe3 → GeMe2⁺ + CH3 + 2 e⁻", "ωB97M-V": 9.85, "PBE0-D3(BJ)": 9.86, "r²SCAN-D4": 9.78, "B2GP-PLYP-D3(BJ)": 9.85, "CCSD(T)": 10.01}, {"member": "e⁻ + GeMe4 → GeMe3⁺ + CH3 + 2 e⁻", "ωB97M-V": 9.68, "PBE0-D3(BJ)": 9.61, "r²SCAN-D4": 9.53, "B2GP-PLYP-D3(BJ)": 9.65, "CCSD(T)": 9.81}], "agreement": {"margin": 0.05, "all methods": {"on_each_member's_sign": {"agree": 4, "disagree": 0}, "on_each_pair's_order": {"agree": 5, "disagree": 1}}, "PBE0-D3(BJ) against ωB97M-V": {"on_each_member's_sign": {"agree": 4, "disagree": 0}, "on_each_pair's_order": {"agree": 5, "disagree": 0, "too_close_to_tell": 1}, "mean_difference": 0.035, "mean_absolute_difference_as_percent_of_the_mean_size": 0.7, "mean_absolute_difference_in_changes_between_members_as_percent_of_their_mean_size": 33.5}, "r²SCAN-D4 against ωB97M-V": {"on_each_member's_sign": {"agree": 4, "disagree": 0}, "on_each_pair's_order": {"agree": 5, "disagree": 0, "too_close_to_tell": 1}, "mean_difference": -0.005, "mean_absolute_difference_as_percent_of_the_mean_size": 1.1, "mean_absolute_difference_in_changes_between_members_as_percent_of_their_mean_size": 51.7}, "B2GP-PLYP-D3(BJ) against ωB97M-V": {"on_each_member's_sign": {"agree": 4, "disagree": 0}, "on_each_pair's_order": {"agree": 5, "disagree": 0, "too_close_to_tell": 1}, "mean_difference": -0.0025, "mean_absolute_difference_as_percent_of_the_mean_size": 0.1, "mean_absolute_difference_in_changes_between_members_as_percent_of_their_mean_size": 6.2}, "CCSD(T) against ωB97M-V": {"on_each_member's_sign": {"agree": 4, "disagree": 0}, "on_each_pair's_order": {"agree": 5, "disagree": 0, "too_close_to_tell": 1}, "mean_difference": 0.12, "mean_absolute_difference_as_percent_of_the_mean_size": 1.2, "mean_absolute_difference_in_changes_between_members_as_percent_of_their_mean_size": 12.4}}}, {"quantity": "the threshold at 0 K of dissociative attachment, with the electron on what remains, in eV", "methods_and_checks": ["A threshold is the least energy that an electron has to bring for the parts at rest, with no barrier or resonance calculated, and a negative one means that the step gives out energy. Single points in PySCF, in a triple-zeta basis with diffuse functions (quadruple zeta for CCSD(T)), on ωB97X-D3(BJ) structures, with a shared spin–orbit shift and, unless the value is vertical, zero-point energy. A member may never have been made. Each ion has the lowest form that any start reached. Other isomers weren't searched for, and may lie lower. Thresholds of attachment aren't checked against measurements."], "members": [{"member": "e⁻ + GeMe → Ge⁻ + CH3", "ωB97M-V": 1.45, "PBE0-D3(BJ)": 1.28, "r²SCAN-D4": 1.06, "B2GP-PLYP-D3(BJ)": 1.4, "CCSD(T)": 1.28}, {"member": "e⁻ + GeMe2 → GeMe⁻ + CH3", "note": "GeMe2 keeps 1 imaginary mode, of up to 65i cm⁻¹, which pushing the atoms that way didn't remove.", "ωB97M-V": 2.02, "PBE0-D3(BJ)": 1.82, "r²SCAN-D4": 1.56, "B2GP-PLYP-D3(BJ)": 1.94, "CCSD(T)": 1.91}, {"member": "e⁻ + GeMe3 → GeMe2⁻ + CH3", "ωB97M-V": 1.54, "PBE0-D3(BJ)": 1.55, "r²SCAN-D4": 1.37, "B2GP-PLYP-D3(BJ)": 1.55, "CCSD(T)": 1.52}, {"member": "e⁻ + GeMe4 → GeMe3⁻ + CH3", "ωB97M-V": 2.22, "PBE0-D3(BJ)": 2.24, "r²SCAN-D4": 2.04, "B2GP-PLYP-D3(BJ)": 2.24, "CCSD(T)": 2.22}], "agreement": {"margin": 0.05, "all methods": {"on_each_member's_sign": {"agree": 4, "disagree": 0}, "on_each_pair's_order": {"agree": 6, "disagree": 0}}, "PBE0-D3(BJ) against ωB97M-V": {"on_each_member's_sign": {"agree": 4, "disagree": 0}, "on_each_pair's_order": {"agree": 6, "disagree": 0}, "mean_difference": -0.085, "mean_absolute_difference_as_percent_of_the_mean_size": 5.5, "mean_absolute_difference_in_changes_between_members_as_percent_of_their_mean_size": 30.1}, "r²SCAN-D4 against ωB97M-V": {"on_each_member's_sign": {"agree": 4, "disagree": 0}, "on_each_pair's_order": {"agree": 6, "disagree": 0}, "mean_difference": -0.3, "mean_absolute_difference_as_percent_of_the_mean_size": 16.6, "mean_absolute_difference_in_changes_between_members_as_percent_of_their_mean_size": 38.7}, "B2GP-PLYP-D3(BJ) against ωB97M-V": {"on_each_member's_sign": {"agree": 4, "disagree": 0}, "on_each_pair's_order": {"agree": 6, "disagree": 0}, "mean_difference": -0.025, "mean_absolute_difference_as_percent_of_the_mean_size": 2.2, "mean_absolute_difference_in_changes_between_members_as_percent_of_their_mean_size": 12.9}, "CCSD(T) against ωB97M-V": {"on_each_member's_sign": {"agree": 4, "disagree": 0}, "on_each_pair's_order": {"agree": 6, "disagree": 0}, "mean_difference": -0.075, "mean_absolute_difference_as_percent_of_the_mean_size": 4.1, "mean_absolute_difference_in_changes_between_members_as_percent_of_their_mean_size": 21.5}}}]}